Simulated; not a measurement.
{"material": "amorphous Nb₀.₉Si₀.₁O₂.₄₅ on 4H-SiC", "family": "amorphous insulators on GaN and silicon carbide", "design": {"channel": "4H-SiC", "host": "Nb", "guest": "Si", "share": 0.1, "nitrogen": 0}, "what": "one periodic stack of amorphous Nb₀.₉Si₀.₁O₂.₄₅ and 4H-SiC(0001), with two interfaces", "formula": "Nb24C120H24O78Si123", "method": "Quenched from the melt with the learned potential PET-MAD, and partly relaxed in r²SCAN with the channel's inner planes held. The barriers use this stack's line-up, HSE06 edges for the channel, and dielectric-dependent PBE0 edges for the vibrating glass. The channel is two mirrored halves, whose backs are capped with hydrogen and face each other across a gap.", "check_against_measurements": {"summary": "Barriers for holes were compared with 18 photoemission values from three groups, mostly of simple oxides on GaN. A change of insulator within one group's values was 0.63 eV off, against 1.03 eV for predicting no change, but among the metal oxides alone it was hardly better than predicting no change. Barriers for electrons failed the same check (1.6 eV off, no better than no change), and oxynitrides, the interface's own dipole and the other properties are unchecked.", "properties": {"barrier for holes": {"bar": "missed, with an error in a change of 0.63 eV, where 0.5 was allowed and predicting no change gives 1.03", "least_change_taken_as_resolved": "0.65 eV"}}, "failed": {"barrier for electrons": "an error in a change of 1.63 eV, against a bar of 0.50 and 1.60 for predicting no change"}}, "known_limit": "Against 12 measured cases on GaN and SiC, ten of this method's conduction edges were within about 0.8 eV, as often high as low. MgO's was about 3 eV too low, and that of an oxide of Al and Ti 1.5 eV too high. So a change in the barrier for electrons between insulators was no better than predicting none.", "caveats": ["By our own rule, a cell is partly crystallised if its cations' strongest Bragg peak is over half a perfect crystal's. Glassy ones have 0.15 to 0.4 of it, and some lie between.", "The hybrid's gaps of these glasses can miss those of real films by about 2 eV either way. Silica's is 9.9 eV against a measured 8.9 (Afanas'ev and Stesmans, 2000), and MgO's barriers on GaN are 2.3 eV for holes and 0.1 for electrons, against a measured 1.2 and 2.8 (Supardan and colleagues, 2019)."], "quench_ps": 13.8, "partly_crystallised": false, "strongest_bragg_peak_of_the_cations": 0.359, "barriers_ev": {"electrons": -0.577, "holes": 2.659}, "r2scan_gap_at_one_k_point_ev": 1.41, "largest_force_left_ev_angstrom": 0.742, "structure_from_learned_potential": {"lattice_angstrom": [[9.228, 5.328, 0.0], [-9.228, 5.328, 0.0], [0.0, 0.0, 47.716]], "sites_fractional": [["Si", 0.0009, 0.4998, 0.5755], ["Si", 0.17, 0.8387, 0.574], ["Si", 0.9949, 0.0035, 0.576], ["Si", 0.1686, 0.3385, 0.575], ["Si", 0.3341, 0.6665, 0.5742], ["Si", 0.3369, 0.1668, 0.5761], ["Si", 0.4993, 0.4984, 0.5742], ["Si", 0.6605, 0.8354, 0.5748], ["Si", 0.4997, 0.0024, 0.5714], ["Si", 0.6658, 0.3372, 0.5747], ["Si", 0.8411, 0.6733, 0.576], ["Si", 0.8358, 0.1737, 0.5753], ["C", 0.1664, 0.6684, 0.5621], ["C", 0.3327, 0.0028, 0.56], ["C", 0.1672, 0.1681, 0.5635], ["C", 0.335, 0.5012, 0.5606], ["C", 0.4974, 0.8334, 0.56], ["C", 0.4991, 0.3333, 0.5609], ["C", 0.6692, 0.6692, 0.5631], ["C", 0.83, 0.0027, 0.562], ["C", 0.6693, 0.1718, 0.5613], ["C", 0.8353, 0.5036, 0.5623], ["C", 0.0023, 0.8398, 0.5618], ["C", 0.002, 0.336, 0.561], ["Si", 0.1664, 0.6667, 0.522], ["Si", 0.3327, 0.0007, 0.5212], ["Si", 0.1668, 0.1667, 0.5226], ["Si", 0.3334, 0.4998, 0.5215], ["Si", 0.4994, 0.8328, 0.5211], ["Si", 0.4994, 0.3329, 0.5217], ["Si", 0.6673, 0.667, 0.5224], ["Si", 0.8328, 0.0006, 0.5221], ["Si", 0.6678, 0.1682, 0.5217], ["Si", 0.8338, 0.5007, 0.5222], ["Si", 0.0003, 0.8347, 0.522], ["Si", 0.0004, 0.3338, 0.5218], ["C", 0.1667, 0.5, 0.5085], ["C", 0.3333, 0.8333, 0.5085], ["C", 0.1667, 1.0, 0.5085], ["C", 0.3333, 0.3333, 0.5085], ["C", 0.5, 0.6667, 0.5085], ["C", 0.5, 0.1667, 0.5085], ["C", 0.6667, 0.5, 0.5085], ["C", 0.8333, 0.8333, 0.5085], ["C", 0.6667, 1.0, 0.5085], ["C", 0.8333, 0.3333, 0.5085], ["C", 0.0, 0.6667, 0.5085], ["C", 0.0, 0.1667, 0.5085], ["Si", 0.1667, 0.5, 0.4688], ["Si", 0.3333, 0.8333, 0.4688], ["Si", 0.1667, 1.0, 0.4688], ["Si", 0.3333, 0.3333, 0.4688], ["Si", 0.5, 0.6667, 0.4688], ["Si", 0.5, 0.1667, 0.4688], ["Si", 0.6667, 0.5, 0.4688], ["Si", 0.8333, 0.8333, 0.4688], ["Si", 0.6667, 1.0, 0.4688], ["Si", 0.8333, 0.3333, 0.4688], ["Si", 0.0, 0.6667, 0.4688], ["Si", 0.0, 0.1667, 0.4688], ["C", 0.1667, 0.6667, 0.4556], ["C", 0.3333, 0.0, 0.4556], ["C", 0.1667, 0.1667, 0.4556], ["C", 0.3333, 0.5, 0.4556], ["C", 0.5, 0.8333, 0.4556], ["C", 0.5, 0.3333, 0.4556], ["C", 0.6667, 0.6667, 0.4556], ["C", 0.8333, 0.0, 0.4556], ["C", 0.6667, 0.1667, 0.4556], ["C", 0.8333, 0.5, 0.4556], ["C", 0.0, 0.8333, 0.4556], ["C", 0.0, 0.3333, 0.4556], ["Si", 0.1667, 0.6667, 0.416], ["Si", 0.3333, 0.0, 0.416], ["Si", 0.1667, 0.1667, 0.416], ["Si", 0.3333, 0.5, 0.416], ["Si", 0.5, 0.8333, 0.416], ["Si", 0.5, 0.3333, 0.416], ["Si", 0.6667, 0.6667, 0.416], ["Si", 0.8333, 0.0, 0.416], ["Si", 0.6667, 0.1667, 0.416], ["Si", 0.8333, 0.5, 0.416], ["Si", 0.0, 0.8333, 0.416], ["Si", 0.0, 0.3333, 0.416], ["C", 1.0, 0.5, 0.4029], ["C", 0.1667, 0.8333, 0.4029], ["C", 0.0, 0.0, 0.4029], ["C", 0.1667, 0.3333, 0.4029], ["C", 0.3333, 0.6667, 0.4029], ["C", 0.3333, 0.1667, 0.4029], ["C", 0.5, 0.5, 0.4029], ["C", 0.6667, 0.8333, 0.4029], ["C", 0.5, 1.0, 0.4029], ["C", 0.6667, 0.3333, 0.4029], ["C", 0.8333, 0.6667, 0.4029], ["C", 0.8333, 0.1667, 0.4029], ["Si", 1.0, 0.5, 0.3632], ["Si", 0.1667, 0.8333, 0.3632], ["Si", 0.0, 0.0, 0.3632], ["Si", 0.1667, 0.3333, 0.3632], ["Si", 0.3333, 0.6667, 0.3632], ["Si", 0.3333, 0.1667, 0.3632], ["Si", 0.5, 0.5, 0.3632], ["Si", 0.6667, 0.8333, 0.3632], ["Si", 0.5, 1.0, 0.3632], ["Si", 0.6667, 0.3333, 0.3632], ["Si", 0.8333, 0.6667, 0.3632], ["Si", 0.8333, 0.1667, 0.3632], ["C", 0.1667, 0.6667, 0.35], ["C", 0.3333, 0.0, 0.35], ["C", 0.1667, 0.1667, 0.35], ["C", 0.3333, 0.5, 0.35], ["C", 0.5, 0.8333, 0.35], ["C", 0.5, 0.3333, 0.35], ["C", 0.6667, 0.6667, 0.35], ["C", 0.8333, 0.0, 0.35], ["C", 0.6667, 0.1667, 0.35], ["C", 0.8333, 0.5, 0.35], ["C", 0.0, 0.8333, 0.35], ["C", 0.0, 0.3333, 0.35], ["H", 0.1667, 0.6667, 0.3276], ["H", 0.3333, 0.0, 0.3276], ["H", 0.1667, 0.1667, 0.3276], ["H", 0.3333, 0.5, 0.3276], ["H", 0.5, 0.8333, 0.3276], ["H", 0.5, 0.3333, 0.3276], ["H", 0.6667, 0.6667, 0.3276], ["H", 0.8333, 0.0, 0.3276], ["H", 0.6667, 0.1667, 0.3276], ["H", 0.8333, 0.5, 0.3276], ["H", 0.0, 0.8333, 0.3276], ["H", 0.0, 0.3333, 0.3276], ["Si", 0.9999, 0.5064, 0.0019], ["Si", 0.1664, 0.841, 0.0011], ["Si", 0.998, 0.0018, 0.0016], ["Si", 0.1642, 0.3292, 0.9984], ["Si", 0.3295, 0.6668, 0.9978], ["Si", 0.3361, 0.167, 0.0011], ["Si", 0.4984, 0.5052, 0.9992], ["Si", 0.6639, 0.8354, 0.9998], ["Si", 0.4958, 0.0012, 0.9997], ["Si", 0.6699, 0.3396, 0.9995], ["Si", 0.833, 0.6715, 0.0006], ["Si", 0.8346, 0.1746, 0.9988], ["C", 0.1687, 0.6727, 0.0129], ["C", 0.3344, 0.0022, 0.0149], ["C", 0.1675, 0.1674, 0.0135], ["C", 0.3285, 0.4998, 0.0119], ["C", 0.4964, 0.8336, 0.0122], ["C", 0.5018, 0.3386, 0.0122], ["C", 0.6657, 0.6702, 0.0132], ["C", 0.8304, 0.0043, 0.0125], ["C", 0.6652, 0.1688, 0.0121], ["C", 0.8321, 0.5046, 0.0141], ["C", 0.9981, 0.8358, 0.014], ["C", 0.0015, 0.3363, 0.013], ["Si", 0.1679, 0.6679, 0.0526], ["Si", 0.3338, 0.0002, 0.0534], ["Si", 0.1671, 0.1671, 0.0528], ["Si", 0.332, 0.4999, 0.052], ["Si", 0.4989, 0.833, 0.0522], ["Si", 0.5007, 0.3346, 0.0523], ["Si", 0.6664, 0.6672, 0.0526], ["Si", 0.8323, 0.0009, 0.0525], ["Si", 0.6664, 0.1669, 0.0522], ["Si", 0.8327, 0.5007, 0.0531], ["Si", 0.9996, 0.8335, 0.0532], ["Si", 0.0006, 0.3335, 0.0525], ["C", 0.1667, 0.5, 0.0658], ["C", 0.3333, 0.8333, 0.0658], ["C", 0.1667, 1.0, 0.0658], ["C", 0.3333, 0.3333, 0.0658], ["C", 0.5, 0.6667, 0.0658], ["C", 0.5, 0.1667, 0.0658], ["C", 0.6667, 0.5, 0.0658], ["C", 0.8333, 0.8333, 0.0658], ["C", 0.6667, 1.0, 0.0658], ["C", 0.8333, 0.3333, 0.0658], ["C", 0.0, 0.6667, 0.0658], ["C", 0.0, 0.1667, 0.0658], ["Si", 0.1667, 0.5, 0.1055], ["Si", 0.3333, 0.8333, 0.1055], ["Si", 0.1667, 1.0, 0.1055], ["Si", 0.3333, 0.3333, 0.1055], ["Si", 0.5, 0.6667, 0.1055], ["Si", 0.5, 0.1667, 0.1055], ["Si", 0.6667, 0.5, 0.1055], ["Si", 0.8333, 0.8333, 0.1055], ["Si", 0.6667, 1.0, 0.1055], ["Si", 0.8333, 0.3333, 0.1055], ["Si", 0.0, 0.6667, 0.1055], ["Si", 0.0, 0.1667, 0.1055], ["C", 0.1667, 0.6667, 0.1188], ["C", 0.3333, 0.0, 0.1188], ["C", 0.1667, 0.1667, 0.1188], ["C", 0.3333, 0.5, 0.1188], ["C", 0.5, 0.8333, 0.1188], ["C", 0.5, 0.3333, 0.1188], ["C", 0.6667, 0.6667, 0.1188], ["C", 0.8333, 0.0, 0.1188], ["C", 0.6667, 0.1667, 0.1188], ["C", 0.8333, 0.5, 0.1188], ["C", 0.0, 0.8333, 0.1188], ["C", 0.0, 0.3333, 0.1188], ["Si", 0.1667, 0.6667, 0.1583], ["Si", 0.3333, 0.0, 0.1583], ["Si", 0.1667, 0.1667, 0.1583], ["Si", 0.3333, 0.5, 0.1583], ["Si", 0.5, 0.8333, 0.1583], ["Si", 0.5, 0.3333, 0.1583], ["Si", 0.6667, 0.6667, 0.1583], ["Si", 0.8333, 0.0, 0.1583], ["Si", 0.6667, 0.1667, 0.1583], ["Si", 0.8333, 0.5, 0.1583], ["Si", 0.0, 0.8333, 0.1583], ["Si", 0.0, 0.3333, 0.1583], ["C", 1.0, 0.5, 0.1714], ["C", 0.1667, 0.8333, 0.1714], ["C", 0.0, 0.0, 0.1714], ["C", 0.1667, 0.3333, 0.1714], ["C", 0.3333, 0.6667, 0.1714], ["C", 0.3333, 0.1667, 0.1714], ["C", 0.5, 0.5, 0.1714], ["C", 0.6667, 0.8333, 0.1714], ["C", 0.5, 1.0, 0.1714], ["C", 0.6667, 0.3333, 0.1714], ["C", 0.8333, 0.6667, 0.1714], ["C", 0.8333, 0.1667, 0.1714], ["Si", 1.0, 0.5, 0.2111], ["Si", 0.1667, 0.8333, 0.2111], ["Si", 0.0, 0.0, 0.2111], ["Si", 0.1667, 0.3333, 0.2111], ["Si", 0.3333, 0.6667, 0.2111], ["Si", 0.3333, 0.1667, 0.2111], ["Si", 0.5, 0.5, 0.2111], ["Si", 0.6667, 0.8333, 0.2111], ["Si", 0.5, 1.0, 0.2111], ["Si", 0.6667, 0.3333, 0.2111], ["Si", 0.8333, 0.6667, 0.2111], ["Si", 0.8333, 0.1667, 0.2111], ["C", 0.1667, 0.6667, 0.2243], ["C", 0.3333, 0.0, 0.2243], ["C", 0.1667, 0.1667, 0.2243], ["C", 0.3333, 0.5, 0.2243], ["C", 0.5, 0.8333, 0.2243], ["C", 0.5, 0.3333, 0.2243], ["C", 0.6667, 0.6667, 0.2243], ["C", 0.8333, 0.0, 0.2243], ["C", 0.6667, 0.1667, 0.2243], ["C", 0.8333, 0.5, 0.2243], ["C", 0.0, 0.8333, 0.2243], ["C", 0.0, 0.3333, 0.2243], ["H", 0.1667, 0.6667, 0.2467], ["H", 0.3333, 0.0, 0.2467], ["H", 0.1667, 0.1667, 0.2467], ["H", 0.3333, 0.5, 0.2467], ["H", 0.5, 0.8333, 0.2467], ["H", 0.5, 0.3333, 0.2467], ["H", 0.6667, 0.6667, 0.2467], ["H", 0.8333, 0.0, 0.2467], ["H", 0.6667, 0.1667, 0.2467], ["H", 0.8333, 0.5, 0.2467], ["H", 0.0, 0.8333, 0.2467], ["H", 0.0, 0.3333, 0.2467], ["O", 0.9734, 0.0012, 0.6103], ["O", 0.3559, 0.3249, 0.8803], ["O", 0.7567, 0.9785, 0.7854], ["Si", 0.5952, 0.8415, 0.6409], ["O", 0.3775, 0.8528, 0.8436], ["O", 0.4235, 0.0784, 0.9058], ["Nb", 0.6227, 0.2976, 0.7384], ["O", 0.3243, 0.867, 0.7789], ["O", 0.6927, 0.4116, 0.8635], ["Nb", 0.842, 0.6979, 0.9264], ["O", 0.658, 0.6172, 0.8205], ["Si", 0.9235, 0.0122, 0.6427], ["O", 0.9734, 0.1162, 0.8503], ["O", 0.6779, 0.4813, 0.7495], ["Nb", 0.9289, 0.9506, 0.8789], ["O", 0.2284, 0.1111, 0.9224], ["O", 0.8793, 0.5694, 0.7097], ["O", 0.172, 0.3564, 0.6093], ["O", 0.2309, 0.606, 0.8814], ["Nb", 0.0222, 0.7808, 0.6401], ["O", 0.7394, 0.9066, 0.8823], ["O", 0.6369, 0.8356, 0.6083], ["O", 0.9929, 0.514, 0.9685], ["O", 0.0503, 0.4502, 0.9237], ["O", 0.1367, 0.0038, 0.8711], ["O", 0.4808, 0.7899, 0.9114], ["Nb", 0.3227, 0.1349, 0.8801], ["O", 0.6979, 0.3505, 0.9655], ["Nb", 0.8562, 0.3665, 0.9422], ["O", 0.9407, 0.6205, 0.6612], ["O", 0.7939, 0.2373, 0.8292], ["O", 0.0757, 0.8462, 0.7447], ["O", 0.6293, 0.8621, 0.8313], ["O", 0.4849, 0.4788, 0.6086], ["O", 0.9988, 0.1788, 0.6527], ["O", 0.8656, 0.5432, 0.9213], ["Nb", 0.8611, 0.6931, 0.7371], ["O", 0.1519, 0.2959, 0.964], ["Nb", 0.3808, 0.9868, 0.6371], ["Nb", 0.33, 0.4933, 0.8758], ["O", 0.8474, 0.2056, 0.9644], ["O", 0.6529, 0.3456, 0.6087], ["O", 0.0005, 0.4867, 0.6099], ["O", 0.473, 0.9952, 0.9649], ["O", 0.3365, 0.5127, 0.9177], ["O", 0.2129, 0.8756, 0.6588], ["O", 0.7927, 0.7773, 0.7178], ["O", 0.3767, 0.3743, 0.6541], ["O", 0.4923, 0.0024, 0.6048], ["O", 0.6191, 0.0655, 0.8689], ["Nb", 0.2211, 0.6246, 0.9199], ["O", 0.865, 0.7305, 0.8813], ["O", 0.8374, 0.6876, 0.9662], ["O", 0.741, 0.2429, 0.7596], ["Nb", 0.7479, 0.2711, 0.8706], ["O", 0.3393, 0.6523, 0.6081], ["Nb", 0.3381, 0.513, 0.636], ["Si", 0.8157, 0.4702, 0.6803], ["O", 0.8857, 0.8528, 0.8359], ["O", 0.9882, 0.0037, 0.9676], ["O", 0.4708, 0.1625, 0.6568], ["O", 0.6507, 0.6473, 0.9192], ["O", 0.8766, 0.6957, 0.6099], ["O", 0.7568, 0.9392, 0.6533], ["O", 0.9311, 0.607, 0.83], ["Nb", 0.5534, 0.8641, 0.8652], ["O", 0.2256, 0.8023, 0.9222], ["O", 0.9783, 0.9102, 0.6582], ["O", 0.6873, 0.3175, 0.7033], ["O", 0.245, 0.0372, 0.7964], ["O", 0.8516, 0.1958, 0.6094], ["Nb", 0.7584, 0.8108, 0.8064], ["O", 0.1823, 0.8521, 0.6087], ["O", 0.6456, 0.8254, 0.9653], ["O", 0.4045, 0.1255, 0.8454], ["Nb", 0.5205, 0.3407, 0.6376], ["O", 0.9944, 0.1405, 0.9048], ["O", 0.9503, 0.3607, 0.8689], ["Nb", 0.0801, 0.1326, 0.9375], ["O", 0.419, 0.1409, 0.7433], ["O", 0.4977, 0.5279, 0.9657], ["Nb", 0.7926, 0.6099, 0.8474], ["Nb", 0.3844, 0.9843, 0.8176], ["O", 0.1714, 0.4782, 0.6552], ["O", 0.4987, 0.644, 0.8656], ["O", 0.8269, 0.7602, 0.7756], ["Nb", 0.3277, 0.9973, 0.9418], ["O", 0.1714, 0.8658, 0.9676], ["O", 0.3451, 0.1519, 0.9675], ["O", 0.2093, 0.4122, 0.8427], ["O", 0.4934, 0.9078, 0.6516], ["Nb", 0.0089, 0.2873, 0.8369], ["Nb", 0.7725, 0.1558, 0.7914], ["Nb", 0.5161, 0.6816, 0.9391], ["O", 0.9594, 0.9053, 0.9188], ["Nb", 0.2554, 0.9713, 0.7612], ["O", 0.7475, 0.2598, 0.9098], ["Nb", 0.9854, 0.3412, 0.6376], ["O", 0.9799, 0.2616, 0.7967], ["O", 0.5639, 0.0832, 0.8027], ["O", 0.3324, 0.6648, 0.9625], ["O", 0.6718, 0.4533, 0.6628], ["O", 0.5036, 0.6751, 0.6524], ["O", 0.8744, 0.3657, 0.6656], ["O", 0.3559, 0.1611, 0.6105]]}, "structure_after_r2scan": {"lattice_angstrom": [[9.228, 5.328, 0.0], [-9.228, 5.328, 0.0], [0.0, 0.0, 47.716]], "sites_fractional": [["Si", 0.0021, 0.4992, 0.5756], ["Si", 0.1723, 0.8388, 0.5737], ["Si", 0.9973, 0.0025, 0.5746], ["Si", 0.1694, 0.3374, 0.5741], ["Si", 0.336, 0.6661, 0.5745], ["Si", 0.3359, 0.1693, 0.5738], ["Si", 0.5002, 0.4974, 0.5741], ["Si", 0.6641, 0.835, 0.5744], ["Si", 0.4996, 0.0007, 0.5718], ["Si", 0.6643, 0.3352, 0.5747], ["Si", 0.8431, 0.672, 0.5755], ["Si", 0.837, 0.1719, 0.5746], ["C", 0.1681, 0.668, 0.5623], ["C", 0.3345, 0.003, 0.56], ["C", 0.1665, 0.168, 0.5621], ["C", 0.3361, 0.5013, 0.5607], ["C", 0.4994, 0.833, 0.5604], ["C", 0.5008, 0.3344, 0.56], ["C", 0.6706, 0.6685, 0.5632], ["C", 0.8314, 0.0015, 0.5615], ["C", 0.6689, 0.1698, 0.5617], ["C", 0.8354, 0.5014, 0.5625], ["C", 0.0041, 0.8386, 0.5614], ["C", 0.0027, 0.3358, 0.5608], ["Si", 0.1668, 0.6665, 0.5221], ["Si", 0.3331, 0.0005, 0.521], ["Si", 0.1666, 0.1668, 0.522], ["Si", 0.3337, 0.5001, 0.5215], ["Si", 0.4997, 0.8327, 0.5213], ["Si", 0.5001, 0.3334, 0.5212], ["Si", 0.6677, 0.6668, 0.5223], ["Si", 0.8328, 0.0004, 0.5218], ["Si", 0.6675, 0.1677, 0.5217], ["Si", 0.8337, 0.5002, 0.5223], ["Si", 0.0008, 0.8344, 0.5218], ["Si", 0.0005, 0.3339, 0.5216], ["C", 0.1667, 0.5, 0.5085], ["C", 0.3333, 0.8333, 0.5085], ["C", 0.1667, 1.0, 0.5085], ["C", 0.3333, 0.3333, 0.5085], ["C", 0.5, 0.6667, 0.5085], ["C", 0.5, 0.1667, 0.5085], ["C", 0.6667, 0.5, 0.5085], ["C", 0.8333, 0.8333, 0.5085], ["C", 0.6667, 1.0, 0.5085], ["C", 0.8333, 0.3333, 0.5085], ["C", 0.0, 0.6667, 0.5085], ["C", 0.0, 0.1667, 0.5085], ["Si", 0.1667, 0.5, 0.4688], ["Si", 0.3333, 0.8333, 0.4688], ["Si", 0.1667, 1.0, 0.4688], ["Si", 0.3333, 0.3333, 0.4688], ["Si", 0.5, 0.6667, 0.4688], ["Si", 0.5, 0.1667, 0.4688], ["Si", 0.6667, 0.5, 0.4688], ["Si", 0.8333, 0.8333, 0.4688], ["Si", 0.6667, 1.0, 0.4688], ["Si", 0.8333, 0.3333, 0.4688], ["Si", 0.0, 0.6667, 0.4688], ["Si", 0.0, 0.1667, 0.4688], ["C", 0.1667, 0.6667, 0.4556], ["C", 0.3333, 0.0, 0.4556], ["C", 0.1667, 0.1667, 0.4556], ["C", 0.3333, 0.5, 0.4556], ["C", 0.5, 0.8333, 0.4556], ["C", 0.5, 0.3333, 0.4556], ["C", 0.6667, 0.6667, 0.4556], ["C", 0.8333, 0.0, 0.4556], ["C", 0.6667, 0.1667, 0.4556], ["C", 0.8333, 0.5, 0.4556], ["C", 0.0, 0.8333, 0.4556], ["C", 0.0, 0.3333, 0.4556], ["Si", 0.1667, 0.6667, 0.416], ["Si", 0.3333, 0.0, 0.416], ["Si", 0.1667, 0.1667, 0.416], ["Si", 0.3333, 0.5, 0.416], ["Si", 0.5, 0.8333, 0.416], ["Si", 0.5, 0.3333, 0.416], ["Si", 0.6667, 0.6667, 0.416], ["Si", 0.8333, 0.0, 0.416], ["Si", 0.6667, 0.1667, 0.416], ["Si", 0.8333, 0.5, 0.416], ["Si", 0.0, 0.8333, 0.416], ["Si", 0.0, 0.3333, 0.416], ["C", 1.0, 0.5, 0.4029], ["C", 0.1667, 0.8333, 0.4029], ["C", 0.0, 0.0, 0.4029], ["C", 0.1667, 0.3333, 0.4029], ["C", 0.3333, 0.6667, 0.4029], ["C", 0.3333, 0.1667, 0.4029], ["C", 0.5, 0.5, 0.4029], ["C", 0.6667, 0.8333, 0.4029], ["C", 0.5, 1.0, 0.4029], ["C", 0.6667, 0.3333, 0.4029], ["C", 0.8333, 0.6667, 0.4029], ["C", 0.8333, 0.1667, 0.4029], ["Si", 1.0, 0.5, 0.3632], ["Si", 0.1667, 0.8333, 0.3632], ["Si", 0.0, 0.0, 0.3632], ["Si", 0.1667, 0.3333, 0.3632], ["Si", 0.3333, 0.6667, 0.3632], ["Si", 0.3333, 0.1667, 0.3632], ["Si", 0.5, 0.5, 0.3632], ["Si", 0.6667, 0.8333, 0.3632], ["Si", 0.5, 1.0, 0.3632], ["Si", 0.6667, 0.3333, 0.3632], ["Si", 0.8333, 0.6667, 0.3632], ["Si", 0.8333, 0.1667, 0.3632], ["C", 0.1667, 0.6667, 0.35], ["C", 0.3333, 0.0, 0.35], ["C", 0.1667, 0.1667, 0.35], ["C", 0.3333, 0.5, 0.35], ["C", 0.5, 0.8333, 0.35], ["C", 0.5, 0.3333, 0.35], ["C", 0.6667, 0.6667, 0.35], ["C", 0.8333, 0.0, 0.35], ["C", 0.6667, 0.1667, 0.35], ["C", 0.8333, 0.5, 0.35], ["C", 0.0, 0.8333, 0.35], ["C", 0.0, 0.3333, 0.35], ["H", 0.1667, 0.6667, 0.3276], ["H", 0.3333, 0.0, 0.3276], ["H", 0.1667, 0.1667, 0.3276], ["H", 0.3333, 0.5, 0.3276], ["H", 0.5, 0.8333, 0.3276], ["H", 0.5, 0.3333, 0.3276], ["H", 0.6667, 0.6667, 0.3276], ["H", 0.8333, 0.0, 0.3276], ["H", 0.6667, 0.1667, 0.3276], ["H", 0.8333, 0.5, 0.3276], ["H", 0.0, 0.8333, 0.3276], ["H", 0.0, 0.3333, 0.3276], ["Si", 0.9986, 0.4994, 0.0014], ["Si", 0.1653, 0.8334, 0.0009], ["Si", 0.9973, 0.9974, 0.0013], ["Si", 0.1652, 0.3271, 0.9998], ["Si", 0.3306, 0.6614, 0.9978], ["Si", 0.3297, 0.1613, 0.0002], ["Si", 0.4985, 0.4984, 0.0], ["Si", 0.6633, 0.83, 0.9999], ["Si", 0.4953, 0.9984, 0.9998], ["Si", 0.6683, 0.3325, 0.9998], ["Si", 0.8323, 0.6649, 0.0008], ["Si", 0.8332, 0.1678, 0.0002], ["C", 0.1677, 0.6663, 0.0124], ["C", 0.332, 0.9983, 0.0141], ["C", 0.1649, 0.1631, 0.0139], ["C", 0.3305, 0.4969, 0.0125], ["C", 0.4964, 0.8305, 0.0119], ["C", 0.499, 0.3309, 0.0118], ["C", 0.6656, 0.6653, 0.0133], ["C", 0.83, 0.9982, 0.0124], ["C", 0.6642, 0.1638, 0.0128], ["C", 0.8315, 0.499, 0.0139], ["C", 0.9979, 0.8315, 0.0135], ["C", 0.0009, 0.332, 0.0134], ["Si", 0.1677, 0.6667, 0.0525], ["Si", 0.3333, 0.9999, 0.0531], ["Si", 0.1665, 0.1661, 0.053], ["Si", 0.3324, 0.4995, 0.0524], ["Si", 0.4989, 0.8326, 0.0522], ["Si", 0.4999, 0.3328, 0.0523], ["Si", 0.6664, 0.6664, 0.0528], ["Si", 0.8325, 0.9998, 0.0526], ["Si", 0.666, 0.166, 0.0525], ["Si", 0.8326, 0.4998, 0.053], ["Si", 0.9998, 0.8331, 0.053], ["Si", 0.0005, 0.3331, 0.0528], ["C", 0.1667, 0.5, 0.0658], ["C", 0.3333, 0.8333, 0.0658], ["C", 0.1667, 1.0, 0.0658], ["C", 0.3333, 0.3333, 0.0658], ["C", 0.5, 0.6667, 0.0658], ["C", 0.5, 0.1667, 0.0658], ["C", 0.6667, 0.5, 0.0658], ["C", 0.8333, 0.8333, 0.0658], ["C", 0.6667, 1.0, 0.0658], ["C", 0.8333, 0.3333, 0.0658], ["C", 0.0, 0.6667, 0.0658], ["C", 0.0, 0.1667, 0.0658], ["Si", 0.1667, 0.5, 0.1055], ["Si", 0.3333, 0.8333, 0.1055], ["Si", 0.1667, 1.0, 0.1055], ["Si", 0.3333, 0.3333, 0.1055], ["Si", 0.5, 0.6667, 0.1055], ["Si", 0.5, 0.1667, 0.1055], ["Si", 0.6667, 0.5, 0.1055], ["Si", 0.8333, 0.8333, 0.1055], ["Si", 0.6667, 1.0, 0.1055], ["Si", 0.8333, 0.3333, 0.1055], ["Si", 0.0, 0.6667, 0.1055], ["Si", 0.0, 0.1667, 0.1055], ["C", 0.1667, 0.6667, 0.1188], ["C", 0.3333, 0.0, 0.1188], ["C", 0.1667, 0.1667, 0.1188], ["C", 0.3333, 0.5, 0.1188], ["C", 0.5, 0.8333, 0.1188], ["C", 0.5, 0.3333, 0.1188], ["C", 0.6667, 0.6667, 0.1188], ["C", 0.8333, 0.0, 0.1188], ["C", 0.6667, 0.1667, 0.1188], ["C", 0.8333, 0.5, 0.1188], ["C", 0.0, 0.8333, 0.1188], ["C", 0.0, 0.3333, 0.1188], ["Si", 0.1667, 0.6667, 0.1583], ["Si", 0.3333, 0.0, 0.1583], ["Si", 0.1667, 0.1667, 0.1583], ["Si", 0.3333, 0.5, 0.1583], ["Si", 0.5, 0.8333, 0.1583], ["Si", 0.5, 0.3333, 0.1583], ["Si", 0.6667, 0.6667, 0.1583], ["Si", 0.8333, 0.0, 0.1583], ["Si", 0.6667, 0.1667, 0.1583], ["Si", 0.8333, 0.5, 0.1583], ["Si", 0.0, 0.8333, 0.1583], ["Si", 0.0, 0.3333, 0.1583], ["C", 1.0, 0.5, 0.1714], ["C", 0.1667, 0.8333, 0.1714], ["C", 0.0, 0.0, 0.1714], ["C", 0.1667, 0.3333, 0.1714], ["C", 0.3333, 0.6667, 0.1714], ["C", 0.3333, 0.1667, 0.1714], ["C", 0.5, 0.5, 0.1714], ["C", 0.6667, 0.8333, 0.1714], ["C", 0.5, 1.0, 0.1714], ["C", 0.6667, 0.3333, 0.1714], ["C", 0.8333, 0.6667, 0.1714], ["C", 0.8333, 0.1667, 0.1714], ["Si", 1.0, 0.5, 0.2111], ["Si", 0.1667, 0.8333, 0.2111], ["Si", 0.0, 0.0, 0.2111], ["Si", 0.1667, 0.3333, 0.2111], ["Si", 0.3333, 0.6667, 0.2111], ["Si", 0.3333, 0.1667, 0.2111], ["Si", 0.5, 0.5, 0.2111], ["Si", 0.6667, 0.8333, 0.2111], ["Si", 0.5, 1.0, 0.2111], ["Si", 0.6667, 0.3333, 0.2111], ["Si", 0.8333, 0.6667, 0.2111], ["Si", 0.8333, 0.1667, 0.2111], ["C", 0.1667, 0.6667, 0.2243], ["C", 0.3333, 0.0, 0.2243], ["C", 0.1667, 0.1667, 0.2243], ["C", 0.3333, 0.5, 0.2243], ["C", 0.5, 0.8333, 0.2243], ["C", 0.5, 0.3333, 0.2243], ["C", 0.6667, 0.6667, 0.2243], ["C", 0.8333, 0.0, 0.2243], ["C", 0.6667, 0.1667, 0.2243], ["C", 0.8333, 0.5, 0.2243], ["C", 0.0, 0.8333, 0.2243], ["C", 0.0, 0.3333, 0.2243], ["H", 0.1667, 0.6667, 0.2467], ["H", 0.3333, 0.0, 0.2467], ["H", 0.1667, 0.1667, 0.2467], ["H", 0.3333, 0.5, 0.2467], ["H", 0.5, 0.8333, 0.2467], ["H", 0.5, 0.3333, 0.2467], ["H", 0.6667, 0.6667, 0.2467], ["H", 0.8333, 0.0, 0.2467], ["H", 0.6667, 0.1667, 0.2467], ["H", 0.8333, 0.5, 0.2467], ["H", 0.0, 0.8333, 0.2467], ["H", 0.0, 0.3333, 0.2467], ["O", 0.9796, 0.0011, 0.6086], ["O", 0.3571, 0.2796, 0.8814], ["O", 0.7586, 0.9164, 0.7871], ["Si", 0.6219, 0.8273, 0.6417], ["O", 0.3853, 0.8016, 0.8467], ["O", 0.4332, 0.0364, 0.9043], ["Nb", 0.595, 0.2086, 0.7431], ["O", 0.3235, 0.7931, 0.7834], ["O", 0.691, 0.3453, 0.8641], ["Nb", 0.8367, 0.664, 0.9267], ["O", 0.6556, 0.5517, 0.8234], ["Si", 0.9492, 0.0059, 0.6419], ["O", 0.9947, 0.0708, 0.8516], ["O", 0.6675, 0.4037, 0.7522], ["Nb", 0.9423, 0.8952, 0.877], ["O", 0.2309, 0.0575, 0.9201], ["O", 0.8499, 0.487, 0.7093], ["O", 0.1738, 0.3542, 0.6085], ["O", 0.2282, 0.5613, 0.8817], ["Nb", 0.0286, 0.7593, 0.6392], ["O", 0.7581, 0.8701, 0.8809], ["O", 0.6488, 0.8373, 0.6083], ["O", 0.9909, 0.4964, 0.9677], ["O", 0.0406, 0.4198, 0.9233], ["O", 0.1475, 0.9472, 0.8694], ["O", 0.4906, 0.7597, 0.9092], ["Nb", 0.3309, 0.0901, 0.8793], ["O", 0.6909, 0.3351, 0.9656], ["Nb", 0.8461, 0.3413, 0.9432], ["O", 0.9066, 0.6118, 0.6626], ["O", 0.8021, 0.1799, 0.8304], ["O", 0.0579, 0.7479, 0.748], ["O", 0.6245, 0.794, 0.8325], ["O", 0.4844, 0.4754, 0.6083], ["O", 0.0055, 0.1698, 0.6518], ["O", 0.847, 0.5012, 0.9201], ["Nb", 0.8372, 0.6039, 0.7398], ["O", 0.1639, 0.3027, 0.9654], ["Nb", 0.3822, 0.9322, 0.639], ["Nb", 0.3266, 0.4445, 0.8777], ["O", 0.8411, 0.1892, 0.966], ["O", 0.6447, 0.3354, 0.6088], ["O", 0.0053, 0.4878, 0.6101], ["O", 0.4734, 0.9958, 0.9651], ["O", 0.3354, 0.4825, 0.9196], ["O", 0.2072, 0.7901, 0.6568], ["O", 0.7701, 0.6911, 0.7209], ["O", 0.3701, 0.3586, 0.6533], ["O", 0.4871, 0.9945, 0.6057], ["O", 0.6259, 0.0138, 0.8699], ["Nb", 0.2144, 0.5829, 0.9199], ["O", 0.8608, 0.677, 0.8802], ["O", 0.836, 0.6698, 0.9662], ["O", 0.7366, 0.1656, 0.7602], ["Nb", 0.7565, 0.2146, 0.8723], ["O", 0.345, 0.6555, 0.6087], ["Nb", 0.3455, 0.5078, 0.6355], ["Si", 0.8089, 0.4492, 0.6762], ["O", 0.896, 0.8062, 0.8347], ["O", 0.9957, 0.0007, 0.9665], ["O", 0.4266, 0.1083, 0.6539], ["O", 0.6498, 0.6257, 0.9197], ["O", 0.8848, 0.693, 0.6094], ["O", 0.7849, 0.9064, 0.6537], ["O", 0.9273, 0.5457, 0.8303], ["Nb", 0.5595, 0.8126, 0.8671], ["O", 0.2295, 0.7684, 0.9221], ["O", 0.0325, 0.9225, 0.6546], ["O", 0.6197, 0.2007, 0.7079], ["O", 0.2288, 0.9523, 0.8005], ["O", 0.8564, 0.1932, 0.6087], ["Nb", 0.7542, 0.7458, 0.8081], ["O", 0.1874, 0.8504, 0.6085], ["O", 0.6474, 0.8142, 0.9652], ["O", 0.4128, 0.079, 0.8449], ["Nb", 0.4937, 0.3008, 0.636], ["O", 0.045, 0.138, 0.9096], ["O", 0.9588, 0.3061, 0.8699], ["Nb", 0.1304, 0.1394, 0.942], ["O", 0.3903, 0.0489, 0.749], ["O", 0.4994, 0.5117, 0.9661], ["Nb", 0.7877, 0.5417, 0.8489], ["Nb", 0.3872, 0.925, 0.8193], ["O", 0.1781, 0.473, 0.6545], ["O", 0.4986, 0.5891, 0.868], ["O", 0.8147, 0.6866, 0.7775], ["Nb", 0.3195, 0.9604, 0.9399], ["O", 0.1695, 0.8456, 0.9669], ["O", 0.3115, 0.1406, 0.9658], ["O", 0.2154, 0.3722, 0.8433], ["O", 0.5301, 0.9028, 0.6533], ["Nb", 0.0179, 0.2366, 0.8372], ["Nb", 0.7756, 0.0936, 0.7925], ["Nb", 0.5202, 0.6641, 0.9407], ["O", 0.9669, 0.8581, 0.9163], ["Nb", 0.2339, 0.8791, 0.7656], ["O", 0.7544, 0.2169, 0.9115], ["Nb", 0.994, 0.3328, 0.636], ["O", 0.9849, 0.2033, 0.7974], ["O", 0.5664, 0.0246, 0.804], ["O", 0.3385, 0.6525, 0.9624], ["O", 0.6459, 0.3909, 0.6642], ["O", 0.5179, 0.6612, 0.652], ["O", 0.8741, 0.3514, 0.6628], ["O", 0.3486, 0.1762, 0.6078]]}, "definitions": "The barrier for holes is the channel's valence edge less the insulator's, and that for electrons is the insulator's conduction edge less the channel's. By our own rule, the glass's valence edge passes over one filled level for every 20 anions, which in oxides usually puts it 0.2 to 0.7 eV under the highest, and with nitrogen can put it further. Its conduction edge passes over up to as many empty levels that are spread over fewer than ten atoms.", "run_times": ["r²SCAN and HSE06 on the channel's crystal (8 atoms): 8 s on 16 vCPUs (Intel Xeon).", "melt, quench and vibrations of the glass with PET-MAD, 6 runs (100 atoms): 766 to 1,734 s each on 4 vCPUs (AMD EPYC, Intel Xeon).", "r²SCAN relaxation of the glass in the DFT code, 6 runs (100 atoms): 225 to 1,044 s each on 16 vCPUs (AMD EPYC, Intel Xeon).", "levels of the glass in the DFT code, once with HSE06 and twice with dielectric-dependent PBE0, 6 runs (100 atoms): 267 to 774 s each on 16 vCPUs (AMD EPYC, Intel Xeon).", "melt and quench of the insulator on the channel with PET-MAD, 10 runs (273 atoms): 707 to 6,303 s each on 16 vCPUs (AMD EPYC, Intel Xeon).", "r²SCAN relaxation of the stack in the DFT code, 10 runs (369 atoms): 244 to 943 s each on 16 vCPUs (AMD EPYC, Intel Xeon)."]}